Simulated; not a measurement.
{"formula": "FePa2GeO8", "space_group": "Cmmm", "property": "magnetic ground state among collinear orders", "method": {"name": "r²SCAN+U (U = 2.5 eV on Fe)", "program": "dft", "known_error": "On oxides and halides with a U in our tests, it told rightly whether a magnet has a net moment or is an antiferromagnet in 158 of 184, missed measured ordered moments by 0.3 μB on average, and gave an order to 10 of 11 that really have none."}, "notes": ["The moments are spins alone, and a site's is that within a sphere whose radius is about 0.4 of its atom's shortest bond.", "The values with spin–orbit coupling rest on a further run, with no atom moved and the spins started along c. All the others leave it out.", "Few compounds of Pa have been made, so a missing competing phase is likelier than usual.", "In our tests on oxides, the gap in r²SCAN with a U missed measured ones by 0.5 eV on average, and was about as often too wide as too narrow."], "caution": "Some of these results are doubtful; see the notes after them.", "structure": {"cell": {"a": 6.516, "b": 6.703, "c": 7.044}, "sites": [["Fe", "2a", 0, 0, 0], ["Pa", "4l", 0, 0.5, 0.2524], ["Ge", "2d", 0, 0, 0.5], ["O", "4g", 0.2991, 0, 0], ["O", "4h", 0.291, 0, 0.5], ["O", "8n", 0, 0.187, 0.2917]], "relaxed_in": "r²SCAN+U (U = 2.5 eV on Fe)", "starting_structure": "a calculated one from the Alexandria database"}, "values": {"magnetic_order": "antiferromagnetic", "kind_of_order_is_decided_in_this_method": true, "net_moment_μB_per_formula_unit": 0.0, "site_moments_μB": {"Fe": [3.36, -3.36]}, "with_spin_orbit": {"sizes_of_spin_moments_μB": {"Fe": 3.36}}, "without_it_on_the_same_k_points": {"sizes_of_spin_moments_μB": {"Fe": 3.36}}, "list_of_orders": [{"order": "the ground state's order (spins opposed in half of the Fe–Fe pairs at 4.67 Å and all at 7.04 Å)", "energy_meV_per_magnetic_atom": -1.3}, {"order": "spins opposed in half of the Fe–Fe pairs at 4.67 Å and none at 7.04 Å", "energy_meV_per_magnetic_atom": -0.9}, {"order": "spins opposed in none of the Fe–Fe pairs at 4.67 Å and all at 7.04 Å", "energy_meV_per_magnetic_atom": -0.4}, {"order": "spins opposed in all of the Fe–Fe pairs at 4.67 Å and all at 7.04 Å", "energy_meV_per_magnetic_atom": -0.2}, {"order": "parallel spins", "energy_meV_per_magnetic_atom": 0}]}, "ground_state": {"method": "r²SCAN+U", "program": "dft", "energy_above_hull_meV_per_atom": 102}, "notes_on_the_results": {"notes": ["By their coarse meshes of k-points, the list's energies can be several meV off.", "Spins are opposed in half of the Fe–Fe pairs at 4.67 Å and in all at 6.52 Å. The spins form alternating (111) layers, 3.9 Å apart.", "This is the lowest state found from seven collinear starts. The list's distances and energies, per Fe, are from rougher runs with fewer k-points, on the structure relaxed from parallel spins. With the full k-points, and relaxed only where that promised a gain, this state lies 1.3 meV per Fe below parallel spins. Relaxing this order promised next to no gain, so its structure is the one to which the parallel start relaxed. The list leaves out further states, from +0.3 up.", "The electrons with a U may settle in several states, and this is the lowest that a search found in this cell."]}}